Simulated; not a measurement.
{"formula": "CsMn4Cl9", "space_group": "I4_1/a", "property": "lattice thermal conductivity", "of": {"temperature_K": 600}, "method": {"name": "the phonons' Boltzmann equation with three-phonon, four-phonon and isotope scattering but none by spins, and wave-like tunnelling between branches, on forces from r²SCAN+U+rVV10", "program": "The DFT code, phono3py 4.13 and FourPhonon 1.3, with our own scripts for the force constants", "known_error": "In our tests near 300 K, some in PBEsol, crystals that were too anharmonic for this method or had imaginary modes came out at 0.3 to 4 times the measured value."}, "notes": ["The crystal is taken as perfectly ordered, and any mixing of its elements on one kind of site, as in a solid solution, would usually lower the conductivity, and greatly if their masses differ widely.", "An element's sites are numbered in the order in which the structure lists them.", "Wavevectors q are in the reciprocal axes of the conventional cell.", "The remaining notes are on the crystal's structure and ground state.", "In our tests on five chlorides and bromides, the gap in r²SCAN with a U was up to 1.5 eV too narrow.", "r²SCAN+U+rVV10 can choose the wrong magnetic order, or give one to a crystal that really has none."], "caution": "Some of these results are doubtful; see the notes after them.", "structure": {"origin_choice": 2, "cell": {"a": 11.589, "c": 10.295}, "sites": [["Cs", "4a", 0, 0.25, 0.125], ["Mn", "16f", 0.1039, 0.0431, 0.6319], ["Cl", "4b", 0, 0.25, 0.625], ["Cl", "16f", 0.0971, 0.0428, 0.3808], ["Cl", "16f", 0.1022, 0.051, 0.8706]], "relaxed_in": "r²SCAN+U+rVV10 (U = 1.7 eV on Mn)", "starting_structure": "a calculated one from the Materials Project"}, "values": {"conductivity_W_per_m_K": null}, "ground_state": {"method": "r²SCAN+U+rVV10", "program": "dft", "energy_above_hull_meV_per_atom": 0, "magnetic_order": "antiferromagnetic"}, "notes_on_the_results": {"notes": ["The conductivity isn't settled, since in displacements as large as thermal motion's at 600 K the cubic forces are 33.6% of the harmonic ones, and we trust force constants of the lattice at rest only up to 30%. The fitted force constants give no imaginary phonon.", "Its phonons' widths are on average 12.4% of their frequencies, where we trust this perturbation theory only up to 8%. The solution itself came to 0.49 W/(m K), as a mean over directions. That and the figures below may be far off, and count as no values. In our tests, crystals that were too anharmonic mostly came out at 0.4 to 0.9 times their measured conductivities, but CuI at 4 times. The force constants were fitted to the forces in 26 randomly displaced supercells, with Born charges found by perturbation theory with PBEsol+U, on the crystal as relaxed in that, with a U of 3.9 eV on Mn.", "By direction, the solution came to 0.49 W/(m K) in the plane of a and b, and 0.50 along c.", "The forces are those of the antiferromagnetic state that was calculated, at 0 K. Its spins then have less symmetry than the crystal, so the fit averages the force constants over their domains, and misses the harmonic forces by 0.4%. Heat that the spins carry is left out, and so is their scattering of phonons. That scattering would lower the lattice's part, above all where the spins are disordered. In our test at 300 K, MnF₂, MnO and MnTe, and NiO and Fe₂O₃ with a U, came out at 0.7 to 1.4 times their measured conductivities, but Cr₂O₃ at 3.4 times.", "The heat capacity is 1.65 MJ/(m³ K). In displacements as large as classical thermal motion's, the cubic forces are 34% of the harmonic ones. The strongest bonds set that figure, which says little of a loosely held atom. Over all the modes, most of which carry little heat, the phonons' widths are on average 12.4% of their frequencies. Four-phonon collisions make 22% of the scattering of those that carry the heat.", "Half of the heat is carried by phonons below 26 cm⁻¹, and nine tenths below 81, in a spectrum that reaches 286. Half is carried by free paths of over 6.8 nm, in modes that hold 0.47% of the heat capacity. Half is carried by phonons that are faster than 1.8 km/s, and half by those that live longer than 3.8 ps. These medians follow whichever modes still carry the heat, so more scattering can raise them.", "By frequency, in steps of 20 cm⁻¹ from zero, the shares of the heat are 35, 45, 5, 4, 2, 2, 1 and 1%, with 4% above 160. By branch, counted from the lowest at each wavevector, the first 6 carry 27, 35, 19, 1, 0 and 1%, and the other 78 together 17%.", "These are the 8 modes with the largest shares of the heat on this mesh of 250 wavevectors, each with its number of equivalent wavevectors, its frequency, speed and lifetime, and their joint share: branch 3 at q = (1/5, 0, 0), ×4, 19 cm⁻¹, 3.3 km/s, 7.4 ps, 6.6%; branch 2 at q = (1/5, 0, 0), ×4, 12 cm⁻¹, 2.1 km/s, 16 ps, 5.9%; branch 2 at q = (1/5, 0, 1/5), ×8, 18 cm⁻¹, 2.0 km/s, 7.2 ps, 4.4%; branch 1 at q = (1/5, 0, 0), ×4, 11 cm⁻¹, 2.0 km/s, 11 ps, 3.4%; branch 1 at q = (1/5, 0, 1/5), ×8, 15 cm⁻¹, 1.7 km/s, 7.5 ps, 3.1%; branch 2 at q = (1/5, 1/5, 1/5), ×8, 21 cm⁻¹, 2.0 km/s, 6.0 ps, 3.1%; branch 3 at q = (0, 0, 1/5), ×2, 20 cm⁻¹, 3.1 km/s, 6.8 ps, 3.1%; branch 3 at q = (1/5, 0, 1/5), ×8, 30 cm⁻¹, 3.2 km/s, 1.9 ps, 3.0%. The modes nearest Γ also stand for the longer waves that the mesh misses, so their shares, and those of the lowest frequencies, depend on the mesh. The four-phonon rates are sampled at random, so the lifetime and share of a mode that is scattered mostly that way can be far off.", "It would be 15% higher without four-phonon scattering, the same with one isotope of each element, and the same by relaxation times. Tunnelling between modes gives 59% of it, or 0.29 W/(m K), which is left out of the shares of the heat above. Our own correction for the longest sound waves, which phono3py's mesh samples poorly, gives 8% of the conductivity. In grains of 100 nm, whose walls scatter every phonon, it is 0.47 W/(m K), or 96% as much. That includes 0.29 W/(m K) of tunnelling, which was calculated again with the walls' scattering added to the modes' widths. Of the heat in those grains, tunnelling aside, half is carried below 27 cm⁻¹ and nine tenths below 93, and the lowest three branches carry 79%. Tunnelling isn't calculated again for the mean values without four-phonon scattering and with one isotope of each element, but is held at 0.29 W/(m K).", "By the fitted force constants, the lowest optical mode at Γ is 44 cm⁻¹, moving the atoms mostly along c, with 94% of its kinetic energy on Cs; and the lowest mode of the waves that double the cell, at q = (1/2, 0, 1/2), is 31 cm⁻¹, with 49% of its kinetic energy on Cl (21% on Cl2 and 21% on Cl3), 34% on Mn and 17% on Cs. Under 40 cm⁻¹ the fit can be off by tens of cm⁻¹, and can hide a weak instability. A mode can be low because its atoms are heavy, so these shares needn't show which atom is held most loosely.", "At 600 K its phonons are strongly damped. Heat then also shifts their frequencies, which is left out, and can change the value by a third or more.", "A separate calculation of its harmonic spectrum, by frozen waves, found no imaginary mode at its own wavevectors."]}, "run_times": {"this_property": ["Drawing of randomly displaced supercells: 3 s on 4 vCPUs (AMD EPYC).", "r²SCAN+U+rVV10 single point, 30 runs (spin-polarised): from 54 s (168 atoms, 2 k-points) to 4.5 min (280 atoms, 2 k-points) on 16 vCPUs (AMD EPYC), summing to 62 min.", "PBEsol+U single point, 2 runs (56 atoms, spin-polarised): 14 s (8 k-points) and 32 s (36 k-points) on 16 vCPUs (AMD EPYC).", "PBEsol+U relaxation (56 atoms, 8 k-points, spin-polarised, 5 steps): 32 s on 16 vCPUs (AMD EPYC).", "PBEsol+U single point with band energies, 2 runs (56 atoms, 36 k-points, spin-polarised): 59 s (bands at 19 k-points) and 2.4 min (bands at 52 k-points) on 16 vCPUs (AMD EPYC).", "PBEsol+U DFPT permittivity and Born charges with their ground state (56 atoms, 8 k-points, further k-points of its own for the field's response, spin-polarised): 2.6 min on 16 vCPUs (AMD EPYC).", "phono3py and FourPhonon, phonon Boltzmann transport with three-phonon scattering and randomly sampled four-phonon processes, after a fit of force constants to given forces (28 atoms, 250 three-phonon q-points): 6.5 min on 16 vCPUs (AMD EPYC).", "Together these used 20 vCPU-hours."]}}